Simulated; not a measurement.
{"fragment": "MeCpH", "formula": "C6H8", "abbreviations": {"MeCpH": "1-methylcyclopentadiene, C6H8"}, "face": "HfSi(210)", "about": "Part of a network of reactions for the thermal atomic layer deposition of HfSi on itself. The slab was cut from the crystal at rev-vdW-DF2's lattice (a = 6.878, b = 3.778, c = 5.234 Å), and is 6.0 Å thick, with its lowest 42% of atoms held and Si outermost. In rev-vdW-DF2 it had the lowest surface energy of 39 endings of 9 low-index faces that aren't polar, each in its smallest cell, at chemical potentials midway between those of the film's equilibria with its two neighbouring solids. In rev-vdW-DF2's tests of this slab with Cl, CO and an adatom, a finer k-mesh than the energies' moved an energy of adsorption by up to 0.004 eV (0.2%), a wider cell (where the site was the same) by 0.009 eV (0.5%), and more held layers by 0.07 eV (4.1%), where the percentages are of those energies' mean size.", "method": "Plane-wave PAW DFT. rev-vdW-DF2 made the structures and vibrations, from starts that learned potentials proposed, and r²SCAN+rVV10, optB88-vdW and RPBE are single points on those structures. optB88-vdW is close kin to rev-vdW-DF2, so their agreement shows little, and RPBE has no dispersion, so it binds large fragments too weakly. A star marks what is adsorbed. Each fragment is alone in its cell on a clean face, where a film that grows is crowded and rough. Energies are electronic, with no zero-point energy unless they say so. The slab is Hf24Si24, with its lowest 20 atoms held, in a cell of 1.07 nm² by 25 Å, with a dipole correction. Its k-mesh is 2×2 shifted for structures and 3×3 for energies, which are extrapolated from a Gaussian smearing of 0.2 eV. Each energy had a search for lower electronic states. rev-vdW-DF2's also tested for a magnet, and the other methods have spin only where it found one. Free molecules and solids were relaxed in rev-vdW-DF2 too, in cells and meshes of their own, and each method has one cutoff for them and the slab. Atoms count as bonded within 1.22 times the sum of their covalent radii plus 0.1 Å, and hollows of different stacking aren't told apart. Wavenumbers are with the slab held still, so by the reduced mass the stretch of a bond to one of its atoms is too low, by up to about half where that atom is much the lighter.", "search": "The learned potential PET-MAD relaxed 112 starts, which were made by docking it at random sites. It then tried 96 changes to the lowest. Another learned potential relaxed 144 more starts. DFT relaxed 5 of the proposed structures.", "known_errors": ["Against 9 binding energies of H, O and small molecules on Ru, Rh and Ir, derived from measurements, the mean absolute error was 0.33 eV (29% of the mean size) in rev-vdW-DF2, 0.49 (43%) in r²SCAN+rVV10, 0.33 (29%) in optB88-vdW and 0.29 (25%) in RPBE. In rev-vdW-DF2, all of them were too strong. RPBE's error is mostly that of NH₃ and two alkanes, which it binds too weakly or not at all. In rev-vdW-DF2, 7 differences between them of over 0.2 eV (0.61 on average) were 25% off, and 100% had the right sign. So rev-vdW-DF2 missed our pass mark (0.2 eV and 25%, with differences under 50% off and 85% right in sign). Trends between faces are barely tested. No measured case had a halogen, a precursor or a large ligand, or was on Mo or a compound.", "A random 75 early fragments were searched again, about three times as hard and from another seed. In rev-vdW-DF2 that found a state over 0.1 eV lower (3% of a mean formation energy) in 6 of them, by at most 0.8 eV. The larger ones among them had had about 50 to 65 starts on PET-MAD, where later ones have 112."], "first_starts_that_became_something_else_on_PET-MAD": {"cyclo[C(CH3)CH2CHCCH]* + H*": 2, "cyclo[C(CH3)CCHCHCH2]* + H*": 1}, "adsorption_energy_eV": {"reaction": "MeCpH(g) → MeCpH*", "rev-vdW-DF2": -1.25, "r²SCAN+rVV10": -1.33, "optB88-vdW": -1.22, "RPBE": 0.1, "range": "1.43 eV, 147% of their mean size (0.11 eV without RPBE)", "signs": "differ, but only by RPBE's"}, "formation_energy_eV": {"reaction": "6 CH4(g) → MeCpH* + 8 H2(g)", "rev-vdW-DF2": 5.22, "r²SCAN+rVV10": 5.98, "optB88-vdW": 5.23, "RPBE": 7.23, "range": "2.01 eV, 34% of their mean size (0.76 eV without RPBE)", "signs": "agree"}, "desorption": {"about": "Whole, by detailed balance with an ideal gas, assuming that every collision sticks with no barrier, on 15 sites a nm². It may react sooner. The adsorbate's atoms vibrate harmonically on a rigid slab, with imaginary modes and those under 50 cm⁻¹ raised to that, which understates the entropy of what is loosely bound.", "°C": [200, 300, 400], "rev-vdW-DF2_zero_point_change_on_adsorbing_eV": 0.01, "free_energy_of_adsorption_at_10_Pa_eV": {"rev-vdW-DF2": [0.14, 0.43, 0.71], "r²SCAN+rVV10": [0.06, 0.35, 0.63], "optB88-vdW": [0.17, 0.45, 0.73]}, "log10_rate_constant_per_s": {"rev-vdW-DF2": [5.5, 7.7, 9.2], "r²SCAN+rVV10": [4.6, 7.0, 8.6], "optB88-vdW": [5.7, 7.9, 9.4], "range": [1.1, 0.9, 0.8]}, "unbound_at_this_structure_or_too_weakly_bound_for_a_rate_in": ["RPBE"]}, "in_rev-vdW-DF2": {"bonded": "C to 1 Hf (×2); C to 2 Hf; C to 1 Si", "bonds_to_the_slab_Å": {"C5–Hf(s)": [2.84], "C6–Hf(s)": [2.49], "C8–Hf(s)": [2.52, 2.54], "C10–Si(s)": [1.94]}, "own_bonds_Å": {"C1–C5": 1.49, "C5–C6": 1.38, "C6–C8": 1.46, "C8–C10": 1.54, "C5–C12": 1.51, "C10–C12": 1.55}, "bader_charge_e": -1.08, "bader_charges_e": {"C1": 0.03, "C5": -0.1, "C6": -0.17, "C8": -0.4, "C10": -0.58, "C12": 0.03}, "work_function_eV": {"clean": 4.4, "with_it": 3.77}, "d_band_centre_of_the_bonded_atoms_when_clean_eV": 1.42, "largest_move_of_a_slab_atom_Å": 0.28, "wavenumbers_cm-1": "53 78 135 142 197 226 292 324 342 465 557 589 726 792 832 864 887 915 939 982 990 1023 1035 1132 1148 1192 1203 1255 1290 1360 1411 1423 1428 1530 2784 2859 2909 2921 2948 2963 3020 3076", "poses_and_their_eV_above_it_on_the_structures_mesh": [["C to 1 Hf (×2); C to 2 Hf; C to 1 Si", 0.0], ["C to 1 Hf (×3)", 0.19], ["C to 1 Hf (×2)", 0.21]], "structure_Å": "C1 0.00 0.00 3.25; H2 0.20 0.10 4.33; H3 -0.70 -0.83 3.10; H4 -0.50 0.93 2.93; C5 1.28 -0.21 2.52; C6 1.74 -1.39 1.97; H7 1.17 -2.32 1.97; C8 3.05 -1.23 1.35; H9 3.74 -2.10 1.47; C10 3.53 0.17 1.74; H11 4.54 0.17 2.19; C12 2.44 0.77 2.66; H13 2.75 0.77 3.73; H14 2.17 1.81 2.41; Hf(s) 1.30 -0.49 -0.30; Hf(s) 4.19 -1.82 -0.84; Si(s) 3.59 1.12 0.04"}, "run_times": ["a search for a fragment's poses with the learned potential PET-MAD (62 atoms): 407 s on 16 vCPUs (Intel Xeon).", "relaxations with a learned potential, and not DFT (62 atoms): 14 s on one shared H100.", "rev-vdW-DF2 relaxation of a slab, 6 runs (48 to 62 atoms): 69 to 481 s each on 16 vCPUs (Intel Xeon).", "rev-vdW-DF2 single point on a slab, with a search for lower electronic states, 3 runs (48 to 62 atoms): 46 to 442 s each on 16 vCPUs (AMD EPYC, Intel Xeon).", "r²SCAN+rVV10 single point on a slab, with a search for lower electronic states, 2 runs (48 to 62 atoms): 94 to 301 s each on 16 vCPUs (AMD EPYC, Intel Xeon).", "optB88-vdW single point on a slab, with a search for lower electronic states, 2 runs (48 to 62 atoms): 55 to 193 s each on 16 vCPUs (Intel Xeon).", "RPBE single point on a slab, with a search for lower electronic states, 2 runs (48 to 62 atoms): 33 to 53 s each on 16 vCPUs (AMD EPYC, Intel Xeon).", "rev-vdW-DF2 force constants of an adsorbate by finite differences in the DFT code, 3 runs (62 atoms): 676 to 741 s each on 16 vCPUs (AMD EPYC, Intel Xeon)."]}